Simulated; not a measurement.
{"formula": "Ag2HgAuF8", "space_group": "P-1", "property": "magnetic ground state among collinear orders", "method": {"name": "r²SCAN", "program": "dft", "known_error": "On oxides and halides that come out as metals without a U in our tests, it told rightly whether a magnet has a net moment or is an antiferromagnet in 25 of 44, and gave moments to 32 of 38 that have no magnetic order. Its competing phases and elements may have used any of our builds. Put on one zero, their energies agreed within 0.13 meV per atom in nine of ten, but about one magnetic run in fifty ended in another state."}, "notes": ["The moments are spins alone, and a site's is that within a sphere whose radius is about 0.4 of its atom's shortest bond.", "A label such as F1 counts that element's sites, in the structure's order.", "The values with spin–orbit coupling rest on a further run, with no atom moved and the spins started along c. All the others leave it out.", "Without a U, r²SCAN can turn an insulating oxide or halide with moments into a metal.", "r²SCAN can give a metal moments that are too large, or that the real one lacks, and can choose the wrong order."], "caution": "Some of these results are doubtful; see the notes after them.", "structure": {"cell": {"a": 4.057, "b": 5.311, "c": 8.195, "alpha": 88.18, "beta": 89.19, "gamma": 87.49}, "sites": [["Ag", "2i", 0.4712, 0.5139, 0.2399], ["Hg", "1a", 0, 0, 0], ["Au", "1b", 0, 0, 0.5], ["F", "2i", 0.065, 0.2906, 0.8], ["F", "2i", 0.0913, 0.2033, 0.3038], ["F", "2i", 0.3702, 0.7587, 0.4603], ["F", "2i", 0.4519, 0.7592, 0.9491]], "relaxed_in": "r²SCAN", "starting_structure": "a calculated one from the Alexandria database"}, "values": {"magnetic_order": "ferromagnetic", "kind_of_order_is_decided_in_this_method": true, "net_moment_μB_per_formula_unit": 1.0, "magnetisation_T": 0.066, "site_moments_μB": {"Ag": 0.31, "F1": 0.06, "F4": 0.08}, "spin_polarisation_at_fermi_level_percent": -100, "whole_band_gap_of_the_insulating_spin_eV": 1.55, "with_spin_orbit": {"sizes_of_spin_moments_μB": {"Ag": 0.3}, "net_spin_moment_μB_per_formula_unit": 0.98}, "without_it_on_the_same_k_points": {"sizes_of_spin_moments_μB": {"Ag": 0.31}, "net_spin_moment_μB_per_formula_unit": 1.0}, "list_of_orders": [{"order": "parallel spins", "energy_meV_per_magnetic_atom": 0}, {"order": "spins opposed in none of the Ag–Ag pairs at 3.94 Å, none at 4.06 Å, none at 4.27 Å and all at 5.31 Å", "energy_meV_per_magnetic_atom": 6.2}, {"order": "spins opposed in all of the Ag–Ag pairs at 3.94 Å, all at 4.06 Å, all at 4.27 Å and none at 5.31 Å", "energy_meV_per_magnetic_atom": 10.6}, {"order": "spins opposed in all of the Ag–Ag pairs at 3.94 Å, all at 4.06 Å, none at 4.27 Å and all at 5.31 Å", "energy_meV_per_magnetic_atom": 11.7}]}, "ground_state": {"method": "r²SCAN", "program": "dft", "energy_above_hull_meV_per_atom": 59}, "notes_on_the_results": {"notes": ["By their coarse meshes of k-points, the list's energies can be several meV off.", "The polarisation is averaged over about 0.1 eV, and is negative since it favours the minority spin.", "This is the lowest state found from 17 collinear starts. The list's distances and energies, per Ag, are from rougher runs with fewer k-points, on the structure relaxed from parallel spins. With the full k-points, and relaxed only where that promised a gain, the best other state lies 6.1 meV per Ag higher. The list leaves out further states, from +11.8 up.", "The ground state's Fermi level lies about 0.2 eV below a gap of about 0.9 eV, with 1 hole between them for every 12 atoms. It is a half-metal, with its gap in the majority spin."]}}